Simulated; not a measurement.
{"formula": "InIr4Se8", "space_group": "F-43m", "property": "optical response and colour of a metal", "method": {"name": "r²SCAN", "program": "dft", "known_error": "In our tests on 21 metals, its reflectance near 633 nm missed the measured one by 4 percentage points in the median, but by 19 to 28 in copper, TiN and AuAl₂, and in an earlier test by 38 in VN."}, "notes": ["The spectrum is that of independent particles, without local fields or spin–orbit coupling. The free electrons' damping isn't calculated, but taken as 0.1 eV. The transitions between bands are smeared by 0.1 eV, and their lifetimes, which would smooth peaks and dips, are left out.", "A reflectance is a flat surface's at normal incidence, and the colour is that of its mirror reflection in daylight. They and ε are means over polarisations. The film is free-standing and has that mean ε, and the sunlight is AM1.5G. The sphere is far smaller than the wavelength, and a value for a range is a mean over photon energy.", "The lowest plasmon is taken as the first energy at which ε₁ rises through zero with an ε₂ under 2, or under 5 if that zero is sharp. The strongest peak of energy loss can lie far higher. Over 8 eV ε₁ often grazes zero, so the plasmon can be many eV wide, and another zero could have counted. Its energy hasn't been tested against measurement."], "values": {"unscreened_plasma_energy_of_free_electrons_eV": 1.48, "lowest_plasmon_eV": 19.93, "interband_onset_eV": null, "reflectance_percent": {"450 nm": 37, "550 nm": 37, "633 nm": 38, "650 nm": 39}, "permittivity_at_633_nm": {"ε1": 11, "ε2": 11}, "interband_ε2": {"0.5 eV": 9.0, "0.75 eV": 5.1, "1 eV": 3.1, "1.25 eV": 5.4, "1.5 eV": 8.0, "2 eV": 10, "3 eV": 10, "5 eV": 9.2}, "colour_CIELAB": {"L*": 67, "a*": 0, "b*": 0, "C*": 0}, "sunlight_absorbed_by_an_opaque_piece_percent": 64, "daylight_through_a_10_nm_film_percent": 38, "absorption_of_a_small_sphere_in_water_um2_per_um3": {"400 to 700 nm": 10, "700 to 1350 nm": 3.0}, "mean_interband_ε2_from_800_to_2500_nm": 5.5}, "structure": {"cell": {"a": 10.631}, "sites": [["In", "4a", 0, 0, 0], ["Ir", "16e", 0.3788, 0.3788, 0.3788], ["Se", "16e", 0.1422, 0.1422, 0.1422], ["Se", "16e", 0.6112, 0.6112, 0.6112]], "relaxed_in": "r²SCAN", "starting_structure": "a calculated one from the Alexandria database"}, "ground_state": {"method": "r²SCAN", "program": "dft", "energy_above_hull_meV_per_atom": 35, "magnetic_order": "none"}, "notes_on_the_results": {"notes": ["The mean ε₁ first rises through zero at 0.54 eV, but with an ε₂ of 9.5 that is too damped to count as a plasmon. The lowest zero that is sharp, or has little loss, is the plasmon at 19.93 eV.", "Up to 8 eV, the mean ε₂ of the transitions between bands has a local peak of 11 at 3.2 eV. It is already over 1 at 0.3 eV, the lowest energy that is looked at, so no onset is given. A clear window, in which it stays under 1 just above the plasmon, is looked for only where the plasmon lies under 5 eV.", "Between 0.5 and 5 eV, a small sphere of it in water absorbs with its most prominent peak at 0.56 eV, where its cross-section for each volume is 5.4 μm² per μm³ and ε is 0.91 + 8.9i. By 5 eV that cross-section has risen further, to 40. The sphere's plasmon needs ε₁ near −3.5 and a small ε₂.", "The remaining notes are on the crystal's structure and ground state.", "The ground state's Fermi level lies about 0.1 eV below a gap of about 0.7 eV, with 1 hole between them for every 13 atoms."]}, "run_times": {"this_property": ["r²SCAN single point with independent-particle optics (13 atoms, 6×6×6 k-mesh, 210 bands, k·p interpolation between the k-points): 2.2 min on 4 vCPUs (Intel Xeon)."]}}